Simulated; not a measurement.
{"step": "AlH2(Me-amd)* → AlH(Me-amd)* + H*", "abbreviations": {"Me-amd": "N,N'-dimethylacetamidinate, C4H9N2"}, "face": "Cu(111)", "about": "Part of a network of reactions for the thermal atomic layer deposition of Cu on itself. The slab was cut from the crystal at rev-vdW-DF2's lattice (a = 3.608 Å), and is 6.2 Å thick, with its lowest 50% of atoms held. In rev-vdW-DF2's tests of this slab with Cl, CO and an adatom, a finer k-mesh than the energies' moved an energy of adsorption by up to 0.02 eV (1.4%), a wider cell (where the site was the same) by 0.03 eV (2.2%), and more held layers by 0.04 eV (3.0%), where the percentages are of those energies' mean size.", "method": "Plane-wave PAW DFT in our DFT code. rev-vdW-DF2 made the structures and vibrations, from starts that learned potentials proposed, and r²SCAN+rVV10, optB88-vdW and RPBE are single points on those structures. optB88-vdW is close kin to rev-vdW-DF2, so their agreement shows little, and RPBE has no dispersion, so it binds large fragments too weakly. A star marks what is adsorbed. Each fragment is alone in its cell on a clean face, where a film that grows is crowded and rough. Energies are electronic, with no zero-point energy unless they say so. The slab is Cu64, with its lowest 32 atoms held, in a cell of 0.90 nm² by 25 Å, with a dipole correction. Its k-mesh is 2×2 shifted for structures and 4×4 shifted for energies, which are extrapolated from a Gaussian smearing of 0.2 eV. Each energy had a search for lower electronic states. rev-vdW-DF2's also tested for a magnet, and the other methods have spin only where it found one. Wavenumbers are with the slab held still, so by the reduced mass the stretch of a bond to one of its atoms is too low, by up to about half where that atom is much the lighter. Reactants and products are each at their lowest found, and apart, from runs that aren't among those timed here. Free molecules and solids were relaxed in rev-vdW-DF2 too, in cells and meshes of their own, and each method has one cutoff for them and the slab. Atoms count as bonded within 1.22 times the sum of their covalent radii plus 0.1 Å, and hollows of different stacking aren't told apart.", "search": "The learned potential PET-MAD began 18 scans and 40 guesses with the bonds half made, and refined the lowest, which it also tried at 24 other places. Another learned potential climbed from 32 copies of the lowest tops. DFT tried 3 of the lowest paths, and a lower one may exist. Moves between sites and conformers are taken to be faster than the step. One calculator jumped between all these structures, which is the likely cause of any warning on its trajectory's energy.", "known_errors": ["Against 15 barriers of small molecules on Ru, Rh, Ir and NiAl, derived from measurements (three are those of functionals that match molecular beams, one of them RPBE), the mean absolute error was 0.41 eV (46% of the mean size) in rev-vdW-DF2, 0.50 (55%) in r²SCAN+rVV10, 0.35 (39%) in optB88-vdW and 0.16 (18%) in RPBE. On average rev-vdW-DF2 put the 7 from the gas 0.56 eV (77%) too low, the 5 splittings on the surface 0.29 eV (31%) too low and the 3 recombinations 0.28 eV (22%) too high. In rev-vdW-DF2, 29 differences between them of over 0.2 eV (0.87 on average) were 58% off, and 86% had the right sign. So rev-vdW-DF2 missed our pass mark (0.2 eV and 25%, with differences under 50% off and 85% right in sign). RPBE met it. Trends between faces are barely tested. No measured case had a halogen, a precursor or a large ligand, or was on Mo or a silicide.", "In all 26 whole reactions that were checked against tabulated enthalpies (of metal halides, carbonyls and RuO₄), all four methods put the way from the gaseous precursor to the film too far uphill, by a mean 1.6 to 1.9 eV a molecule (47% to 57% of the mean size). Their spread doesn't show this error, and how it's shared among the steps is unknown.", "A random 162 steps were searched again on PET-MAD alone, about three times as hard and from another seed. In rev-vdW-DF2 its top was over 0.1 eV lower (about 14% of a typical barrier) in 24, and that much higher in 11. Only 10 of the lower ones were converged saddles that lead to the products, and those were at most 0.5 eV lower.", "As a test of the program alone, VASP made r²SCAN+rVV10 single points on the same structures for 1099 steps of smaller fragments without spin. Its barriers differed from our DFT code's by a mean 0.004 eV (0.6% of their mean size), and by at most 0.03."], "outcome": "On the lowest proposed path DFT found no saddle, and its start relaxed straight to the products. The top is no stationary point: DFT relaxed it with its reacting coordinates held where PET-MAD's path was highest, and with springs on any other bond within the adsorbate that was about to part. Its distances from the slab were held too, as a first relaxation slid away from that point or was otherwise unsound.", "top_above_the_free_molecule_eV": {"rev-vdW-DF2": -1.46, "r²SCAN+rVV10": -1.96, "optB88-vdW": -1.44, "RPBE": -0.25, "range": "1.71 eV, 134% of their mean size (0.52 eV without RPBE)", "signs": "agree"}, "reaction_energy_eV": {"rev-vdW-DF2": -0.26, "r²SCAN+rVV10": -0.27, "optB88-vdW": -0.29, "RPBE": -0.25, "range": "0.04 eV, 15% of their mean size (0.03 eV without RPBE)", "signs": "agree"}, "in_rev-vdW-DF2": {"apart": {"AlH2(Me-amd)*": "Al to 3 Cu; H to 3 Cu; H to 1 Cu", "AlH(Me-amd)*": "Al to 3 Cu; H to 1 Cu", "H*": "H to 3 Cu"}, "along_the_path": {"top": {"eV_against_the_top_on_the_structures_mesh": 0.0, "parting_Al1–H18_Å": 1.85, "bonded": "Al to 3 Cu; H to 1 Cu (×2)"}, "after": {"eV_against_the_top_on_the_structures_mesh": -0.39, "parting_Al1–H18_Å": 3.08, "bonded": "Al to 3 Cu; H to 1 Cu; H to 3 Cu"}}, "at_the_top": {"bonds_to_the_slab_Å": {"Al1–Cu(s)": [2.48, 2.49, 2.5], "H17–Cu(s)": [1.63], "H18–Cu(s)": [1.61]}, "own_bonds_Å": {"Al1–N6": 1.94, "C2–N6": 1.44, "Al1–C7": 2.37, "N6–C7": 1.34, "C7–C8": 1.49, "Al1–N12": 1.95, "C7–N12": 1.34, "N12–C13": 1.44, "Al1–H17": 1.81, "Al1–H18": 1.85}, "bader_charge_e": 0.36, "bader_charges_e": {"Al1": 2.21, "C2": 0.36, "N6": -1.36, "C7": 0.98, "C8": 0.01, "N12": -1.36, "C13": 0.36}, "work_function_eV": {"clean": 5.02, "with_it": 3.68}, "d_band_centre_of_the_bonded_atoms_when_clean_eV": -2.44, "largest_move_of_a_slab_atom_Å": 0.11, "wavenumbers_cm-1": "12 39 55 59 76 98 114 129 138 166 185 224 251 269 305 401 482 553 569 575 594 796 849 930 1005 1010 1062 1081 1102 1122 1134 1246 1299 1344 1376 1390 1399 1412 1423 1433 1436 1438 1442 1496 1508 2885 2888 2932 2933 2936 2976 2992 3008 3054", "structure_Å": "Al1 0.00 0.00 1.99; C2 0.06 -2.82 3.50; H3 -0.71 -3.53 3.13; H4 0.99 -3.05 2.96; H5 0.22 -3.02 4.57; N6 -0.30 -1.45 3.24; C7 -1.42 -0.86 3.67; C8 -2.45 -1.51 4.54; H9 -3.10 -0.78 5.02; H10 -1.97 -2.14 5.31; H11 -3.07 -2.18 3.92; N12 -1.51 0.37 3.16; C13 -2.63 1.27 3.34; H14 -2.75 1.58 4.39; H15 -3.58 0.84 2.99; H16 -2.44 2.18 2.75; H17 0.41 1.73 1.68; H18 1.75 -0.50 1.64; Cu(s) -1.20 -0.69 -0.06; Cu(s) 0.11 1.61 0.08; Cu(s) 1.43 -0.70 0.07"}}, "notes": ["Another path has a saddle in rev-vdW-DF2, at +0.02 eV from this top.", "No barrier was sought between the gas and its adsorbed state."], "run_times": ["a search for a fragment's poses with the learned potential PET-MAD (82 atoms): 1,169 s on 16 vCPUs (AMD EPYC).", "a search for a step's saddles with the learned potential PET-MAD (82 atoms): 1,788 s on 16 vCPUs (AMD EPYC).", "rev-vdW-DF2 search for a saddle and its ends in our DFT code, with the learned potential PET-MAD choosing the steps, 4 runs (82 atoms): 222 to 792 s each on 16 vCPUs (AMD EPYC, Intel Xeon).", "rev-vdW-DF2 relaxation of a slab in our DFT code (64 atoms): 33 s on 16 vCPUs (AMD EPYC).", "rev-vdW-DF2 single point on a slab in our DFT code, with a search for lower electronic states, 3 runs (64 to 82 atoms): 22 to 471 s each on 16 vCPUs (AMD EPYC, Intel Xeon).", "r²SCAN+rVV10 single point on a slab in our DFT code, with a search for lower electronic states, 2 runs (64 to 82 atoms): 210 to 403 s each on 16 vCPUs (AMD EPYC, Intel Xeon).", "optB88-vdW single point on a slab in our DFT code, with a search for lower electronic states, 2 runs (64 to 82 atoms): 73 to 103 s each on 16 vCPUs (Intel Xeon).", "RPBE single point on a slab in our DFT code, with a search for lower electronic states, 2 runs (64 to 82 atoms): 50 to 99 s each on 16 vCPUs (AMD EPYC, Intel Xeon).", "searches for saddles and their ends with a learned potential, and not DFT (82 atoms): 29 s on one shared H100.", "rev-vdW-DF2 relaxation of a held top in our DFT code, with the learned potential PET-MAD choosing the steps (82 atoms): 287 s on 16 vCPUs (Intel Xeon).", "rev-vdW-DF2 force constants of an adsorbate by finite differences in our DFT code, 3 runs (82 atoms): 413 to 724 s each on 16 vCPUs (AMD EPYC, Intel Xeon)."]}